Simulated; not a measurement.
{"formula": "Hf3Te2", "space_group": "I4/mmm", "property": "electron–phonon coupling and superconductivity", "method": {"name": "Harmonic phonons and their coupling to the electrons by linear response in PBEsol, with spin–orbit coupling, and then the isotropic Eliashberg equations, with an assumed μ* of 0.13, the conventional value (arXiv:cond-mat/9604124), which we take at the phonons' root mean square energy", "program": "dft", "known_error": "In our tests on 11 heavy superconductors it gave 0.4 to 3.4 times the measured transition temperatures, and typically 0.8 times."}, "notes": ["The mesh of phonons stands for a supercell 16 Å wide. The electrons' smearing of 0.4 eV, with which the phonons were calculated, can hide a weak charge-density wave. For the sums over the Fermi surface, the phonons and their coupling were interpolated onto a much denser mesh.", "A transition temperature of zero means that none was found down to 0.1 K.", "Our own script gets the gap at 0 K, which is Δ and not 2Δ, from the isotropic transition by Mitrović's fit, the coherence length from that gap, and the penetration depth from λ and the plasma energy, as means over directions for a crystal without defects.", "It's in PBEsol since the DFT code's linear response in r²SCAN doesn't take spin–orbit coupling."], "caution": "Some of these results are doubtful; see the notes after them.", "values": {"electron_phonon_coupling_lambda": 0.38, "lambda_by_the_element_that_moves": {"Hf": 0.3, "Te": 0.09}, "three_lowest_branches_share_of_lambda_percent": 64, "most_strongly_coupled_share_of_the_zone_that_gives_half_of_lambda_percent": 33, "superconducting_temperature_K": 0.11, "superconducting_temperature_at_other_mu_star_K": {"0.10": 0.28, "0.16": 0}, "superconducting_temperature_anisotropic_K": 0.13, "superconducting_temperature_by_mcmillans_formula_K": 0.12, "superconducting_temperature_by_allen_and_dynes_formula_K": 0.13, "superconducting_gap_meV": 0.016, "london_penetration_depth_nm": 78, "coherence_length_nm": 4100, "sommerfeld_coefficient_with_phonon_enhancement_mJ_per_K2_per_mol_of_formula_units": 6.8, "states_of_both_spins_at_fermi_level_per_eV_per_atom": 0.42, "plasma_energy_eV": 3.0, "root_mean_square_fermi_speed_1e6_m_per_s": 0.44, "coupling_weighted_logarithmic_mean_phonon_energy_meV": 8.2, "coupling_weighted_root_mean_square_phonon_energy_meV": 10, "lambda_times_mean_square_phonon_energy_meV2": 41, "phonon_energy_below_which_half_of_lambda_lies_meV": 6.8, "highest_phonon_energy_meV": 22}, "structure": {"cell": {"a": 3.683, "c": 18.253}, "sites": [["Hf", "2a", 0, 0, 0], ["Hf", "4e", 0, 0, 0.4064], ["Te", "4e", 0, 0, 0.1657]], "relaxed_in": "r²SCAN+rVV10", "starting_structure": "a calculated one from the Materials Project"}, "ground_state": {"method": "r²SCAN+rVV10", "program": "dft", "energy_above_hull_meV_per_atom": 0, "magnetic_order": "none"}, "notes_on_the_results": {"notes": ["The values aren't for the structure given, but for the one to which it relaxes again in PBEsol without dispersion forces or spin–orbit coupling, where its volume is 3.5% smaller.", "The anisotropic transition temperature is from equations that let the gap vary over the Fermi surface, and follow the density of states away from the Fermi level. At a quarter of that temperature, the middle 90% of the states at the Fermi level have gaps of 0.012 to 0.024 meV, a spread of 67% of their mean. With a transition under 1 K, that spread is unsure, and isn't among the values.", "With an eighth of the points on the mesh for the Fermi surface, λ comes out 10% higher, and the transition 0.1 K higher. That is usually mostly the coarser mesh's own error, and no error bar. The full mesh's density of states is within 3% of the converged one. The phonons' own mesh wasn't refined. The phonons were calculated directly at none of the wavevectors that would double the primitive cell, so an instability there could be missed."]}, "run_times": {"this_property": ["PBEsol single point (5 atoms, 72 k-points): 5 s on 4 vCPUs (AMD EPYC).", "PBEsol relaxation, 2 runs (5 atoms): 16 s (288 k-points, 7 steps) and 16 s (800 k-points, 5 steps) on 4 vCPUs (AMD EPYC).", "PBEsol+SOC DFPT electron–phonon coupling with its ground state, Boltzmann resistivity and Eliashberg equations (5 atoms, 200 k-points, 25-point q-mesh, 5,400-point fine k- and q-mesh): 5.2 h on 60 vCPUs (Intel Xeon).", "Together these used 315 vCPU-hours."]}}